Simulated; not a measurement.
{"formula": "Mg3Au4Al2", "space_group": "C2/m", "property": "electric field gradients and quadrupole couplings", "method": {"name": "r²SCAN", "program": "dft", "known_error": "These runs use's own PAW data, which differ from the ground state's."}, "notes": ["The gradients are for atoms at rest. Vzz is the tensor's principal value of largest size. A coupling is the size of eQVzz/h, for the isotope's tabulated quadrupole moment Q (Stone, IAEA, INDC(NDS)-0833, 2021). A site's number counts its element's sites in the structure's order.", "Spin–orbit coupling is left out, which can move the gradients at and beside Au. In our tests it moved some heavy elements' by next to nothing, and Bi's in Bi₂Se₃ by over half."], "caution": "Some of these results are doubtful; see the notes after them.", "values": {"sites": {"Mg1": {"Vzz_1e21_V_per_m2": 0.59, "asymmetry": 0.09, "isotope": "25Mg", "quadrupole_coupling_size_MHz": 2.84, "highest_NQR_line_MHz": 0.851}, "Mg2": {"Vzz_1e21_V_per_m2": 1.05, "asymmetry": 0.02, "isotope": "25Mg", "quadrupole_coupling_size_MHz": 5.04, "highest_NQR_line_MHz": 1.51}, "Au1": {"Vzz_1e21_V_per_m2": 3.85, "asymmetry": 0.06, "Vzz_axis": "towards a neighbouring Al", "isotope": "197Au", "quadrupole_coupling_size_MHz": 51.0, "highest_NQR_line_MHz": 25.5}, "Au2": {"Vzz_1e21_V_per_m2": -2.68, "asymmetry": 0.22, "Vzz_axis": "along its bonds to Al and Mg", "isotope": "197Au", "quadrupole_coupling_size_MHz": 35.4, "highest_NQR_line_MHz": 17.8}, "Al": {"Vzz_1e21_V_per_m2": -1.73, "asymmetry": 0.05, "isotope": "27Al", "quadrupole_coupling_size_MHz": 6.15, "highest_NQR_line_MHz": 1.84}}}, "structure": {"cell": {"a": 7.849, "b": 4.549, "c": 9.46, "beta": 106.64}, "sites": [["Mg", "2a", 0, 0, 0], ["Mg", "4i", 0.4045, 0, 0.2125], ["Au", "4i", 0.1093, 0, 0.3248], ["Au", "4i", 0.2986, 0, 0.8952], ["Al", "4i", 0.199, 0, 0.6012]], "relaxed_in": "r²SCAN", "starting_structure": "a calculated one from the Alexandria database"}, "ground_state": {"method": "r²SCAN", "program": "dft", "energy_above_hull_meV_per_atom": 47, "magnetic_order": "none"}, "notes_on_the_results": {"notes": ["At Au1, a coarser mesh of k-points changes the gradient by 12%.", "At Au2, a coarser mesh of k-points changes the gradient by 14%.", "By Löwdin's projections in the DFT code, Au1's d orbitals hold 9.68 electrons, and dxy + dx²−y² − (dxz + dyz)/2 − dz² is +0.01, with z along the axis of Vzz; Au2's d orbitals hold 9.79 electrons, and dxy + dx²−y² − (dxz + dyz)/2 − dz² is +0.04, with z along the axis of Vzz. These counts move charge from anions to cations, so they compare only between sites with like neighbours, and to about 0.03 electron. A positive imbalance makes Vzz more positive, but uneven p orbitals, which aren't counted, often outweigh it.", "The gradient at Au1 and Au2 is less sure than the known error says. Those of linear gold(I) were 11 to 38% too small, and those of square-planar gold(III) up to 1.9 mm/s off, most of all where the measured one is near zero.", "At Mg1, Mg2 and Al, a coarser mesh of k-points may change the gradient by up to a quarter, or by 0.04 × 10²¹ V/m² where it is small."]}, "run_times": {"this_property": ["r²SCAN single point with electric field gradients (9 atoms, 2,592 k-points): 76 s on 16 vCPUs (Intel Xeon).", "r²SCAN single point with electric field gradients on a coarser k-mesh as a check (9 atoms, 1,152 k-points): 1.7 min on 4 vCPUs (Intel Xeon).", "r²SCAN single point (9 atoms, 605 k-points): 18 s on 16 vCPUs (AMD EPYC).", "Together these used 32 vCPU-minutes."]}}